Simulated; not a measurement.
{"formula": "AlAs", "space_group": "F-43m", "property": "the elastic constants, and the bulk, shear and Young's moduli", "method": {"name": "small strains, starting from the crystal as relaxed in optB88-vdW", "program": "VASP 6.6.1", "run_in": "optB88-vdW", "as_run": ["VASP strained the relaxed crystal, in optB88-vdW."], "in_general": "The cell is strained slightly along each independent direction, its atoms are relaxed, and the elastic constants are read from the stresses, in the ground state's own method and magnetic order. The moduli are Hill's means for a dense polycrystal at 0 K. They say how a perfect crystal gives at first, and nothing of when it yields or breaks. Our DFT code, VASP or ABINIT gives the forces and stresses, and our own scripts fit the constants to them. Outside our DFT code they also relax the atoms, and they correct VASP's stress for its cutoff."}, "notes": ["VASP strained the relaxed crystal, in optB88-vdW."], "structure": {"cell": {"a": 5.712}, "sites": [["Al", "4a", 0, 0, 0], ["As", "4c", 0.25, 0.25, 0.25]], "relaxed_in": "optB88-vdW", "starting_structure": "a measured one from the Crystallography Open Database"}, "values": {"bulk_modulus_in_GPa": 68, "shear_modulus_in_GPa": 41, "Young's_modulus_in_GPa": 103}, "notes_on_the_results": {"notes": ["Elastic constants in GPa (atoms relaxed under strains of about 1%): C₁₁ = 106, C₁₂ = 49.8, C₄₄ = 53.8.", "A polycrystal, by Hill's mean: bulk modulus 68.5 GPa, shear modulus 41.4 GPa, Young's modulus 103 GPa, Poisson's ratio 0.25."]}, "run_times": {"this_calculation": ["The learned potential PET-OMat, finite-difference Hessian to precondition DFT's relaxation, 2 runs (2 atoms): 9 s each on 4 vCPUs (AMD EPYC).", "VASP, optB88-vdW relaxation in a fixed cell for the elastic constants, 2 runs (2 atoms, 7×7×7 k-mesh, 2 steps): 23 to 25 s each on 16 vCPUs (AMD EPYC).", "Together these used 14 vCPU-minutes."]}}